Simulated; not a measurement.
{"formula": "Pd3Cu12Au", "space_group": "P4/mmm", "property": "relaxed structure and formation energy", "method": {"name": "r²SCAN", "program": "dft", "known_error": "On alloys and other crystals with few anions or none in our tests, it missed measured formation enthalpies by 0.05 eV per atom and volumes by 1.5% on average. Its competing phases and elements may have used any of our builds. Put on one zero, their energies agreed within 0.13 meV per atom in nine of ten, but about one magnetic run in fifty ended in another state."}, "notes": ["A learned potential took the relaxation's first steps, and DFT finished it. No distortion of lower symmetry was looked for, except any that an order of spins or orbitals brings, so the crystal may be unstable against one.", "The values with spin–orbit coupling rest on a further run, with no atom moved. All the others leave it out.", "The hull is built from a list of measured and predicted phases of these elements, in the same method. Most of those were relaxed by a learned potential and then loosely by DFT, which in a few left the potential's cell as it was.", "In our tests the cohesive energies of 22 transition metals missed by 0.4 eV per atom on average, and a compound carries its elements' errors in proportion.", "The states at the Fermi level are averaged over about 0.1 eV.", "A label such as Pd1 counts that element's sites, in the structure's order.", "The formation energy is relative to fcc Pd (ferromagnetic in r²SCAN, unlike the real metal; the moments lower that metal by about 10 meV per Pd atom), fcc Cu and fcc Au.", "Our list of phases has no other structure of this formula, so none was compared."], "values": {"formation_energy_eV_per_atom": -0.088, "energy_above_hull_meV_per_atom": 1, "cohesive_energy_eV_per_atom": 3.99, "band_gap_eV": 0.0, "states_at_fermi_level_per_eV_per_atom": 0.32, "unenhanced_sommerfeld_coefficient_mJ_per_K2_per_mol_of_atoms": 0.75, "density_g_per_cm3": 10.59, "volume_Å3_per_atom": 12.54, "magnetic_order": "none", "formation_energy_with_spin_orbit_eV_per_atom": -0.091, "band_gap_with_spin_orbit_eV": 0.0, "states_at_fermi_level_with_spin_orbit_per_eV_per_atom": 0.33, "dimensions_of_bonding": 3, "is_polar": false, "nearest_neighbours_Å": {"Cu–Cu": 2.59, "Pd–Cu": 2.59, "Cu–Au": 2.61}, "neighbours": {"Pd1 and Pd2": "12 Cu at 2.59 to 2.61 Å [cuboctahedron]", "Cu1, Cu3 and Cu4": "8 Cu at 2.59 to 2.61 Å and 4 Pd at 2.60 to 2.61 Å [cuboctahedron]", "Cu2": "4 Au at 2.61 Å and 8 Cu at 2.65 Å [cuboctahedron]", "Cu5": "2 Pd at 2.59 Å, 8 Cu (2 at 2.60, 4 at 2.61 and 2 at 2.65 Å) and 2 Au at 2.65 Å [cuboctahedron]", "Au": "12 Cu (4 at 2.61 and 8 at 2.65 Å) [cuboctahedron]"}, "shortest_distances_of_other_pairs_Å": {"Pd–Pd": 3.66, "Au–Au": 3.69, "Pd–Au": 3.72}, "lowest_mixture_of_other_formulas": [{"formula": "Pd2Cu9Au", "space_group": "P4/mmm", "share_of_atoms": 0.75, "formation_energy_eV_per_atom": -0.085, "structure_is_from": "Alexandria"}, {"formula": "PdCu3", "space_group": "P4/mmm", "share_of_atoms": 0.25, "formation_energy_eV_per_atom": -0.102, "structure_is_from": "the Materials Project"}], "energy_above_that_mixture_meV_per_atom": 1}, "structure": {"cell": {"a": 3.687, "c": 14.756}, "sites": [["Pd", "1a", 0, 0, 0], ["Pd", "2g", 0, 0, 0.2479], ["Cu", "1c", 0.5, 0.5, 0], ["Cu", "1d", 0.5, 0.5, 0.5], ["Cu", "2h", 0.5, 0.5, 0.2473], ["Cu", "4i", 0, 0.5, 0.1238], ["Cu", "4i", 0, 0.5, 0.3713], ["Au", "1b", 0, 0, 0.5]], "relaxed_in": "r²SCAN", "before_relaxation": {"source": "a calculated one from the Alexandria database", "space_group": "P4/mmm", "cell": {"a": 3.748, "c": 14.835}, "sites": [["Pd", "1a", 0, 0, 0], ["Pd", "2g", 0, 0, 0.2479], ["Cu", "1c", 0.5, 0.5, 0], ["Cu", "1d", 0.5, 0.5, 0.5], ["Cu", "2h", 0.5, 0.5, 0.247], ["Cu", "4i", 0, 0.5, 0.1237], ["Cu", "4i", 0, 0.5, 0.3712], ["Au", "1b", 0, 0, 0.5]]}}, "notes_on_the_results": {"notes": ["The relaxed crystal is itself among the listed phases, one from Alexandria.", "No lower state came from starting with parallel spins."]}, "run_times": {"relaxation_and_ground_state": ["The learned potential PET-MAD, first guess at the structure, which DFT may not use (16 atoms): 17 s on 4 vCPUs (AMD EPYC).", "r²SCAN single point, 4 runs (16 atoms): from 15 s (196 k-points, light settings) to 29 s (196 k-points, spin-polarised, light settings) on 4 vCPUs, summing to 1.7 min.", "r²SCAN single point (16 atoms, 1,014 k-points): 17 s on 16 vCPUs (AMD EPYC).", "r²SCAN relaxation, 2 runs (16 atoms): 11 s (196 k-points, 4 steps) and 42 s (1,014 k-points, 5 steps) on 16 vCPUs.", "r²SCAN single point with band energies (16 atoms, 256 k-points, bands at 123 k-points): 18 s on 16 vCPUs (AMD EPYC).", "r²SCAN single point with density of states (16 atoms, 98 k-points, 784-point k-mesh for the density of states): 12 s on 16 vCPUs (AMD EPYC).", "r²SCAN+SOC single point with density of states (16 atoms, 98 k-points, 784-point k-mesh for the density of states): 52 s on 16 vCPUs (AMD EPYC).", "Together these used 48 vCPU-minutes."]}}